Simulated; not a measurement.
{"formula": "KP2TeO8", "space_group": "P-3", "property": "relaxed structure and formation energy", "method": {"name": "r²SCAN", "program": "dft", "known_error": "On oxides and halides in our tests, it missed measured formation enthalpies by 0.07 eV per atom and volumes by 1% on average. Its competing phases and elements may have used any of our builds. Put on one zero, their energies agreed within 0.13 meV per atom in nine of ten, but about one magnetic run in fifty ended in another state."}, "notes": ["A learned potential took the relaxation's first steps, and DFT finished it. No distortion of lower symmetry was looked for, except any that an order of spins or orbitals brings, so the crystal may be unstable against one.", "The values with spin–orbit coupling rest on a further run, with no atom moved and the spins started along c. All the others leave it out.", "The hull is built from a list of measured and predicted phases of these elements, in the same method. Most of those were relaxed by a learned potential and then loosely by DFT, which in a few left the potential's cell as it was.", "A label such as O1 counts that element's sites, in the structure's order.", "Our list of phases has no other structure of this formula, so none was compared.", "r²SCAN can choose the wrong magnetic order, or give one to a crystal that really has none."], "caution": "Some of these results are doubtful; see the notes after them.", "values": {"formation_energy_eV_per_atom": -1.913, "energy_above_hull_meV_per_atom": 59, "cohesive_energy_eV_per_atom": 4.63, "band_gap_eV": 0.38, "gap_is_direct": false, "least_direct_gap_eV": 1.92, "density_g_per_cm3": 3.4, "volume_Å3_per_atom": 14.54, "magnetic_order": "ferromagnetic", "kind_of_order_is_decided_in_this_method": false, "net_moment_μB_per_formula_unit": 1.0, "formation_energy_with_spin_orbit_eV_per_atom": -1.906, "band_gap_with_spin_orbit_eV": 0.38, "dimensions_of_bonding": 3, "is_polar": false, "nearest_neighbours_Å": {"P–O": 1.48, "Te–O": 2.05, "K–O": 2.96}, "neighbours": {"K": "12 O (6 at 2.96 and 6 at 3.45 Å)", "P": "4 O (1 at 1.48 and 3 at 1.57 Å)", "Te": "6 O at 2.05 Å [TeO₆ octahedron, angles 87 to 93°]", "O1": "1 P at 1.48 Å and 3 K at 2.96 Å", "O2": "1 P at 1.57 Å, 1 Te at 2.05 Å (P–O–Te 135°) and 1 K at 3.45 Å"}, "shortest_distances_of_other_pairs_Å": {"K–P": 3.73}, "lowest_mixture_of_other_formulas": [{"formula": "P2Te2O9", "space_group": "Cc", "share_of_atoms": 0.542, "formation_energy_eV_per_atom": -1.753, "structure_is_from": "the Materials Project"}, {"formula": "KPO3", "space_group": "P2_1/c", "share_of_atoms": 0.417, "formation_energy_eV_per_atom": -2.45, "structure_is_from": "the Materials Project"}, {"formula": "O2", "space_group": "C2/m", "share_of_atoms": 0.042, "formation_energy_eV_per_atom": -0.028, "structure_is_from": "the Materials Project"}], "energy_above_that_mixture_meV_per_atom": 59}, "structure": {"cell": {"a": 4.841, "c": 8.593}, "sites": [["K", "1a", 0, 0, 0], ["P", "2d", "1/3", "2/3", 0.2871], ["Te", "1b", 0, 0, 0.5], ["O", "2d", "1/3", "2/3", 0.1148], ["O", "6g", 0.0442, 0.3552, 0.3545]], "relaxed_in": "r²SCAN", "before_relaxation": {"source": "a calculated one from the Alexandria database", "space_group": "P-3", "cell": {"a": 4.936, "c": 8.776}, "sites": [["K", "1a", 0, 0, 0], ["P", "2d", "1/3", "2/3", 0.2896], ["Te", "1b", 0, 0, 0.5], ["O", "2d", "1/3", "2/3", 0.119], ["O", "6g", 0.05, 0.3552, 0.3545]]}}, "notes_on_the_results": {"notes": ["Through its 4 O, P shares corners with 3 Te. Through its 6 O, Te shares corners with 6 P. That count leaves out K.", "The formation energy is relative to bcc K, black P (measured enthalpies usually start from red P or else from white P, which lies higher), trigonal Te and O₂ molecules.", "The magnetic order is undecided, since a rougher run with opposed spins, which are slight within the atomic spheres, ended near or below parallel spins and wasn't followed up.", "The band gap runs from the top of the valence bands at a point near k = (0.36, −0.3, 0.14) in the majority spin to the bottom of the conduction bands at Γ in the other. The least direct gap within one spin lies at A. Here k is in the reciprocal axes of the conventional cell.", "In r²SCAN, a gap as narrow as this crystal's is often half the real one, or less.", "By the formula's charges, its Te has a partly filled s shell, so in the real crystal those ions may split into two valences, and have no moments. In our tests the lowest forms of BaBiO₃, SrBiO₃ and BiO₂ had two Bi sites and no moments."]}, "run_times": {"relaxation_and_ground_state": ["The learned potential PET-MAD, first guess at the structure, which DFT may not use (12 atoms): 10 s on 4 vCPUs (AMD EPYC).", "r²SCAN single point, 6 runs: from 7 s (12 atoms, 75 k-points, light settings) to 14 s (24 atoms, 36 k-points, spin-polarised, light settings) on 4 vCPUs (Intel Xeon), summing to 65 s.", "r²SCAN single point, 4 runs: from 10 s (24 atoms, 36 k-points, spin-polarised, light settings) to 16 s (12 atoms, 576 k-points) on 16 vCPUs (Intel Xeon), summing to 55 s.", "r²SCAN relaxation, 3 runs (12 atoms): from 8 s (243 k-points, 2 steps) to 19 s (150 k-points, spin-polarised, 6 steps) on 16 vCPUs (Intel Xeon), summing to 38 s.", "r²SCAN single point with band energies, 2 runs (12 atoms, 243 k-points, spin-polarised): 15 s (bands at 174 k-points) and 16 s (bands at 38 k-points) on 16 vCPUs (Intel Xeon).", "r²SCAN single point with band energies (12 atoms, 75 k-points, bands at 17 k-points, spin-polarised): 15 s on 4 vCPUs (Intel Xeon).", "r²SCAN+SOC single point with band energies (12 atoms, 75 k-points, bands at 17 k-points): 6 s on 16 vCPUs (AMD EPYC).", "Together these used 41 vCPU-minutes."]}}